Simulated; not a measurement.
{"material": "amorphous SiO₂/largely crystalline HfO₂ with an oxide layer of 50% Ga and 50% Gd", "family": "dipole layers between amorphous silica and largely crystalline hafnia", "design": {"dopant": "Ga", "codopant": "Gd", "share": 50}, "added_cations_1e14_per_cm2": {"Ga": 3.63, "Gd": 3.63}, "method": "Learned potentials made this structure. NEP89 quenched the two films, and PET-MAD relaxed them, and then, with every mass set to 25 u, melted the middle of the stack at 5000 K, held it at 3200 K for 4.5 ps, cooled it to 1400 K in 9 ps and then to 100 K, and relaxed it. r²SCAN in VASP at 420 eV (PAW, Γ point, dipole correction) then relaxed it for up to 12 steps, towards 0.12 eV/Å. Atoms tagged 0 stayed where the potentials put them, and those tagged 2 moved as one body. A threshold shift is the vacuum step of a blank, which is the same stack with a layer of HfO₂, less this stack's. The learned potential is poor for open 4f shells, so it melted Y in place of Gd, and only the DFT relaxation tells the two apart. There Gd is trivalent, with its 4f electrons held in the core, so their levels are left out of the gap. Our DFT code has no PAW file of Eu, Gd or Yb with 4f in the core, so VASP calculated these cells. The undoped ones are our DFT code's.", "check_against_measurements": "This method missed its check: for six elements, differences between mean shifts were 0.32 V off, where 0.25 was allowed and predicting no change gives 0.44. That supports a large change's direction, and not its size. The other quantities are unchecked. No measured shift was compared for Ga. Measured with Gd alone, in other stacks: about −0.35 V from a cap of unknown dose, though +0.11 V without the gate's silicon overlayer (Caraveo-Frescas et al., Applied Physics Letters, 2012).", "limits": "There is no silicon channel, gate metal or fixed charge, and the layer was put at the interface by hand. The potentials have no explicit long-range electrostatics. PET-MAD's energies favour large dipoles more than r²SCAN's do, so it probably exaggerates differences between layers. The slab's free faces can set its gap. The melt's height is fixed by an assumed volume for each oxide, which the added thickness mostly repeats.", "note": "This is one small glass. Its step scatters from glass to glass by 0.6 to 1.2 V, depending on the layer, so only the mean of many is a prediction. A state's shares are of its weight inside VASP's PAW spheres, and another division would give other shares.", "zero_of_the_shifts": "The blank only adds HfO₂ to HfO₂, which should shift nothing, yet its vacuum step lies 0.26 ± 0.05 V from that of the stack with no layer, for an unknown cause. So the zero of these shifts is unsure by about that much, and those from the blank were mostly more negative than the measured ones. This layer's mean shift is negative from the blank and positive from the stack with no layer, so the calculation doesn't show which way it moves a threshold.", "threshold_shift_of_all_cells_V": {"mean": -0.247, "standard_error": 0.072, "cells": 127, "mean_from_the_stack_with_no_layer": 0.017}, "r2SCAN": {"vacuum_step_hafnia_less_silica_eV": -0.945, "slab_gap_eV": 4.111, "highest_filled_state_shares": {"O": 0.9, "Si": 0.0, "Hf": 0.1, "Ga": 0.0, "Gd": 0.0}, "lowest_empty_state_shares": {"O": 0.32, "Si": 0.02, "Hf": 0.29, "Ga": 0.23, "Gd": 0.14}, "threshold_shift_V": -0.682, "largest_force_left_eV_per_angstrom": 0.116, "dopants": {"Ga": {"effective_coordination_number": 3.7, "oxygen_bond_angstrom": 1.838, "share_of_its_oxygens_on_Si": 0.31, "share_of_its_oxygens_on_Hf": 0.31}, "Gd": {"effective_coordination_number": 4.79, "oxygen_bond_angstrom": 2.251, "share_of_its_oxygens_on_Si": 0.17, "share_of_its_oxygens_on_Hf": 0.56}}, "Si_O_Si_bridges": 45, "oxygens_on_one_Si": 6, "O_O_bonds": 0}, "structure_from_the_learned_potentials": {"cell_angstrom": [10.5, 10.5, 29.0], "elements": "O O O Si O Si Si Si O O O O O O Si O Si Si O O O O O O Si O Si O O Si Si Si O Si O O O Si Si O O O O O O O O Si O O O Si O Si O O O O O O Si O Si O Si O Si O Si O Si O O O O O O O Hf O O O O O O Hf Hf Hf O Hf O Hf O O Hf O O O O O O O O O O Hf O O Hf O O O O Hf O Hf Hf O O O O Hf O Hf O O Hf O O O Hf Hf O O Hf Hf Hf Hf O Hf Hf O O Hf Ga O Gd O O Ga O Gd O O Ga O O O Gd O Gd O Ga O", "tags": "10100011111111100111100011000101010111110011101110101110000000100111000011211211212212221111122212121121122211221111222221211221111121222221222111111111111111111111", "positions_angstrom": [[5.581, 7.772, 11.394], [4.009, 0.845, 5.786], [1.272, 1.257, 12.391], [4.506, 9.771, 5.901], [3.148, 3.468, 6.254], [2.521, 4.906, 6.85], [2.898, 5.007, 9.76], [9.1, 2.969, 9.264], [5.366, 10.282, 12.384], [9.55, 5.071, 11.374], [3.597, 5.64, 14.262], [10.174, 8.678, 12.327], [1.347, 5.175, 10.173], [8.074, 6.996, 11.915], [5.04, 0.409, 13.841], [4.399, 2.02, 8.146], [7.486, 9.611, 6.093], [4.148, 2.241, 9.832], [3.462, 0.751, 13.51], [3.454, 1.02, 10.703], [7.644, 9.491, 11.857], [7.993, 0.663, 5.951], [10.472, 0.589, 6.336], [8.596, 8.468, 5.678], [6.1, 9.326, 11.366], [6.223, 5.29, 10.149], [9.773, 7.464, 6.234], [3.448, 8.718, 5.19], [9.188, 4.302, 8.364], [2.678, 0.537, 12.076], [3.411, 1.947, 6.849], [8.445, 5.507, 12.461], [0.634, 7.739, 5.345], [0.73, 2.419, 13.41], [2.069, 1.305, 7.507], [2.295, 9.452, 11.929], [1.579, 6.891, 12.318], [8.745, 8.388, 11.512], [0.377, 4.221, 11.064], [7.826, 3.082, 10.202], [2.666, 6.396, 6.142], [0.243, 10.16, 8.732], [8.999, 8.53, 9.939], [3.105, 3.444, 10.074], [0.925, 3.771, 12.513], [9.349, 5.873, 6.162], [5.877, 9.84, 9.839], [1.215, 8.286, 11.661], [1.028, 8.079, 10.077], [8.902, 1.745, 8.23], [5.441, 2.776, 10.696], [9.834, 4.478, 6.875], [3.815, 6.119, 10.495], [6.622, 3.89, 10.874], [10.439, 2.913, 10.177], [1.863, 9.152, 7.03], [10.144, 7.732, 7.811], [6.03, 9.548, 5.32], [9.42, 3.087, 6.07], [0.948, 4.583, 7.024], [9.185, 1.55, 6.63], [3.348, 5.159, 8.208], [5.332, 6.644, 10.234], [7.209, 9.273, 7.656], [2.166, 7.961, 5.916], [5.916, 1.626, 14.369], [10.367, 8.632, 9.103], [7.176, 4.45, 12.334], [1.078, 0.036, 7.392], [4.611, 9.432, 7.499], [5.838, 8.989, 8.454], [5.655, 7.423, 8.842], [8.067, 9.909, 14.976], [2.994, 7.628, 19.949], [1.647, 4.2, 23.758], [0.562, 4.111, 20.182], [9.375, 7.209, 16.352], [4.086, 0.69, 23.807], [10.011, 0.612, 17.981], [7.058, 4.713, 15.794], [1.682, 2.453, 21.801], [3.655, 0.908, 16.523], [1.646, 0.699, 23.754], [6.899, 7.694, 23.758], [0.506, 0.694, 19.975], [5.524, 4.194, 22.284], [0.276, 4.196, 22.282], [8.192, 5.943, 23.382], [8.404, 0.909, 19.424], [4.481, 4.215, 18.638], [5.794, 4.179, 20.21], [1.8, 5.838, 19.685], [3.348, 5.835, 18.226], [4.089, 4.192, 23.808], [5.524, 0.692, 22.285], [9.337, 0.695, 23.81], [0.489, 7.785, 20.167], [1.684, 9.444, 21.8], [4.295, 3.816, 16.487], [9.34, 4.194, 23.808], [8.578, 1.723, 16.732], [8.33, 7.454, 19.41], [9.655, 2.447, 21.992], [3.402, 2.493, 18.429], [0.906, 9.318, 18.008], [8.19, 9.442, 23.383], [9.66, 9.448, 21.994], [4.407, 2.442, 21.994], [7.33, 9.475, 19.436], [0.064, 10.48, 15.878], [6.934, 5.945, 21.799], [9.658, 5.945, 21.989], [6.153, 9.59, 17.751], [2.637, 2.552, 16.421], [5.872, 7.824, 20.05], [7.278, 2.507, 19.735], [8.189, 2.444, 23.385], [4.409, 9.441, 21.992], [6.935, 9.439, 21.801], [6.898, 4.196, 23.755], [1.648, 7.693, 23.752], [4.496, 0.735, 18.582], [1.685, 5.941, 21.796], [10.04, 7.696, 18.29], [5.86, 5.889, 18.175], [4.409, 5.942, 21.992], [0.273, 0.698, 22.284], [5.888, 0.572, 20.082], [3.069, 0.692, 20.015], [5.949, 2.419, 18.195], [1.98, 9.431, 19.746], [1.765, 2.493, 19.726], [9.34, 7.692, 23.804], [8.837, 9.444, 18.041], [0.276, 7.694, 22.28], [5.527, 7.692, 22.285], [2.94, 5.942, 23.38], [2.939, 2.444, 23.383], [4.089, 7.692, 23.808], [7.183, 5.844, 19.709], [2.94, 9.441, 23.382], [6.932, 2.443, 21.802], [6.896, 0.693, 23.755], [4.454, 7.556, 18.552], [6.588, 9.159, 15.875], [3.552, 9.442, 18.306], [6.613, 2.691, 16.084], [9.012, 5.78, 13.942], [1.629, 2.619, 14.744], [2.329, 6.726, 13.915], [9.692, 2.06, 13.805], [9.966, 8.633, 14.83], [5.033, 9.696, 14.949], [0.605, 6.06, 18.149], [9.145, 0.97, 15.146], [8.212, 4.198, 19.33], [4.196, 7.694, 16.554], [1.616, 8.106, 14.85], [2.965, 9.355, 16.07], [1.03, 2.142, 17.733], [5.05, 5.871, 15.746], [6.738, 7.387, 15.425], [8.124, 6.146, 15.511], [3.044, 4.19, 20.062]]}, "structure_after_r2SCAN": {"cell_angstrom": [10.5, 10.5, 29.0], "elements": "O O O Si O Si Si Si O O O O O O Si O Si Si O O O O O O Si O Si O O Si Si Si O Si O O O Si Si O O O O O O O O Si O O O Si O Si O O O O O O Si O Si O Si O Si O Si O Si O O O O O O O Hf O O O O O O Hf Hf Hf O Hf O Hf O O Hf O O O O O O O O O O Hf O O Hf O O O O Hf O Hf Hf O O O O Hf O Hf O O Hf O O O Hf Hf O O Hf Hf Hf Hf O Hf Hf O O Hf Ga O Gd O O Ga O Gd O O Ga O O O Gd O Gd O Ga O", "tags": "10100011111111100111100011000101010111110011101110101110000000100111000011211211212212221111122212121121122211221111222221211221111121222221222111111111111111111111", "positions_angstrom": [[5.691, 7.715, 11.384], [4.009, 0.845, 5.786], [1.394, 1.219, 12.368], [4.506, 9.771, 5.901], [3.148, 3.468, 6.254], [2.521, 4.906, 6.85], [2.939, 4.971, 9.768], [9.13, 2.961, 9.266], [5.368, 10.169, 12.379], [9.6, 5.058, 11.364], [3.822, 5.433, 13.968], [10.269, 8.677, 12.277], [1.397, 5.134, 10.205], [8.18, 7.017, 12.022], [5.086, 0.199, 13.882], [4.399, 2.02, 8.146], [7.486, 9.611, 6.093], [4.194, 2.216, 9.836], [3.523, 0.615, 13.559], [3.548, 0.988, 10.724], [7.699, 9.501, 11.829], [7.993, 0.663, 5.951], [10.472, 0.589, 6.336], [8.596, 8.468, 5.678], [6.158, 9.284, 11.35], [6.318, 5.28, 10.121], [9.773, 7.464, 6.234], [3.448, 8.718, 5.19], [9.188, 4.302, 8.364], [2.786, 0.465, 12.088], [3.411, 1.947, 6.849], [8.519, 5.491, 12.472], [0.634, 7.739, 5.345], [0.82, 2.321, 13.428], [2.069, 1.305, 7.507], [2.395, 9.387, 11.899], [1.621, 6.838, 12.249], [8.811, 8.397, 11.523], [0.418, 4.178, 11.084], [7.881, 3.058, 10.235], [2.666, 6.396, 6.142], [0.243, 10.16, 8.732], [9.035, 8.475, 9.943], [3.135, 3.406, 10.064], [0.923, 3.708, 12.549], [9.349, 5.873, 6.162], [5.891, 9.826, 9.84], [1.293, 8.251, 11.614], [1.096, 8.078, 10.023], [8.902, 1.745, 8.23], [5.485, 2.791, 10.674], [9.834, 4.478, 6.875], [3.891, 6.056, 10.503], [6.677, 3.884, 10.877], [10.48, 2.896, 10.16], [1.863, 9.152, 7.03], [10.144, 7.732, 7.811], [6.03, 9.548, 5.32], [9.42, 3.087, 6.07], [0.948, 4.583, 7.024], [9.185, 1.55, 6.63], [3.348, 5.159, 8.208], [5.396, 6.608, 10.222], [7.209, 9.273, 7.656], [2.166, 7.961, 5.916], [6.013, 1.38, 14.4], [10.391, 8.624, 9.1], [7.226, 4.466, 12.336], [1.078, 0.036, 7.392], [4.611, 9.432, 7.499], [5.838, 8.989, 8.454], [5.655, 7.423, 8.842], [8.217, 9.637, 14.953], [3.144, 7.298, 19.92], [1.809, 3.867, 23.713], [0.728, 3.779, 20.148], [9.492, 6.904, 16.417], [4.248, 0.358, 23.763], [10.172, 0.286, 17.986], [7.188, 4.429, 15.74], [1.844, 2.121, 21.756], [3.764, 0.591, 16.502], [1.808, 0.367, 23.71], [7.061, 7.362, 23.714], [0.662, 0.356, 19.955], [5.686, 3.862, 22.24], [0.437, 3.864, 22.238], [8.354, 5.61, 23.338], [8.546, 0.612, 19.386], [4.625, 3.89, 18.597], [5.936, 3.848, 20.174], [1.957, 5.504, 19.654], [3.489, 5.504, 18.213], [4.251, 3.86, 23.764], [5.685, 0.36, 22.241], [9.498, 0.363, 23.766], [0.645, 7.473, 20.148], [1.846, 9.112, 21.756], [4.382, 3.527, 16.455], [9.501, 3.862, 23.763], [8.823, 1.376, 16.731], [8.469, 7.109, 19.376], [9.817, 2.115, 21.948], [3.548, 2.177, 18.388], [1.093, 8.988, 17.984], [8.352, 9.11, 23.339], [9.822, 9.115, 21.95], [4.569, 2.11, 21.95], [7.471, 9.17, 19.404], [0.271, 10.101, 15.827], [7.096, 5.613, 21.754], [9.82, 5.613, 21.944], [6.323, 9.373, 17.714], [2.772, 2.245, 16.404], [6.018, 7.505, 20.002], [7.409, 2.19, 19.709], [8.351, 2.112, 23.34], [4.57, 9.109, 21.948], [7.097, 9.107, 21.757], [7.06, 3.864, 23.71], [1.81, 7.361, 23.707], [4.648, 0.425, 18.54], [1.847, 5.609, 21.751], [10.195, 7.386, 18.312], [5.991, 5.56, 18.148], [4.571, 5.61, 21.947], [0.435, 0.366, 22.24], [6.035, 0.262, 20.05], [3.221, 0.384, 19.973], [6.091, 2.104, 18.16], [2.157, 9.11, 19.726], [1.93, 2.166, 19.694], [9.502, 7.36, 23.76], [9.013, 9.128, 18.076], [0.438, 7.361, 22.235], [5.689, 7.36, 22.24], [3.102, 5.609, 23.336], [3.1, 2.112, 23.339], [4.25, 7.359, 23.764], [7.316, 5.52, 19.67], [3.102, 9.109, 23.338], [7.094, 2.111, 21.757], [7.058, 0.361, 23.71], [4.587, 7.208, 18.524], [6.697, 8.921, 15.827], [3.74, 9.117, 18.326], [6.874, 2.375, 16.081], [9.131, 5.71, 13.951], [1.731, 2.506, 14.756], [2.489, 6.492, 13.762], [9.812, 1.869, 13.842], [10.05, 8.213, 14.765], [5.114, 9.428, 14.915], [0.774, 5.769, 18.13], [9.383, 0.637, 15.117], [8.327, 3.874, 19.273], [4.288, 7.375, 16.538], [1.712, 7.727, 14.835], [2.958, 9.034, 16.131], [1.189, 1.785, 17.72], [5.136, 5.561, 15.637], [6.853, 7.132, 15.442], [8.228, 5.882, 15.571], [3.202, 3.854, 20.023]]}, "run_times": ["melt and quench of 2 cells with the learned potential PET-MAD, 64 runs (164 atoms): 2,057 to 6,006 s each on 4 vCPUs (AMD EPYC, Intel Xeon).", "r²SCAN relaxation in VASP, 128 runs (164 atoms): 803 to 10,857 s each on 16 vCPUs (AMD EPYC, Intel Xeon).", "HSE06 single point in VASP, 4 runs (164 atoms): 1,574 to 2,315 s each on 16 vCPUs (AMD EPYC, Intel Xeon)."]}